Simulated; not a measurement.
{"series": "The ions of MH(PF3), in the gas", "what_changes": "the central atom, M", "about": "These values are gathered from the members' own records, and the series may have further members that aren't given here. A pair of members is compared in the methods that have both. The methods disagree on it if two put it in opposite orders, each by more than any stated margin, and it's otherwise too close to tell if one is within that margin. Signs are counted likewise. A percentage is null where the mean size is within the margin. Agreement between methods doesn't show that they're right.", "quantities": [{"quantity": "the vertical ionisation energy, in eV", "methods_and_checks": ["Single points in PySCF, in a triple-zeta basis with diffuse functions (quadruple zeta for CCSD(T)), on ωB97X-D3(BJ) structures, with a shared spin–orbit shift and, unless the value is vertical, zero-point energy. A member may never have been made. The check that follows covers only the members that are marked as within it. On 24 measured vertical ionisation energies of transition metals' compounds (d⁰ and d¹⁰ halides and oxides, metallocenes and two carbonyls), ωB97M-V is off by a mean of 0.22 eV (2.3%), which passes the limit of 5% that was set beforehand, as do its trends."], "members": [{"member": "RuH(PF3)", "ωB97M-V": 8.11, "PBE0-D3(BJ)": 8.09, "r²SCAN-D4": 8.11, "B2GP-PLYP-D3(BJ)": 8.25, "CCSD(T)": 8.21}, {"member": "RhH(PF3)", "ωB97M-V": 8.21, "PBE0-D3(BJ)": 8.2, "r²SCAN-D4": 8.2, "B2GP-PLYP-D3(BJ)": 8.43, "CCSD(T)": 8.4}, {"member": "IrH(PF3)", "ωB97M-V": 8.09, "PBE0-D3(BJ)": 8.15, "r²SCAN-D4": 8.16, "B2GP-PLYP-D3(BJ)": 8.36, "CCSD(T)": 8.37}], "agreement": {"margin": 0.05, "all methods": {"on_each_member's_sign": {"agree": 3, "disagree": 0}, "on_each_pair's_order": {"agree": 1, "disagree": 0, "too_close_to_tell": 2}}, "PBE0-D3(BJ) against ωB97M-V": {"on_each_member's_sign": {"agree": 3, "disagree": 0}, "on_each_pair's_order": {"agree": 1, "disagree": 0, "too_close_to_tell": 2}, "mean_difference": 0.01, "mean_absolute_difference_as_percent_of_the_mean_size": 0.4, "mean_absolute_difference_in_changes_between_members_as_percent_of_their_mean_size": 66.7}, "r²SCAN-D4 against ωB97M-V": {"on_each_member's_sign": {"agree": 3, "disagree": 0}, "on_each_pair's_order": {"agree": 1, "disagree": 0, "too_close_to_tell": 2}, "mean_difference": 0.02, "mean_absolute_difference_as_percent_of_the_mean_size": 0.3, "mean_absolute_difference_in_changes_between_members_as_percent_of_their_mean_size": 66.7}, "B2GP-PLYP-D3(BJ) against ωB97M-V": {"on_each_member's_sign": {"agree": 3, "disagree": 0}, "on_each_pair's_order": {"agree": 2, "disagree": 0, "too_close_to_tell": 1}, "mean_difference": 0.21, "mean_absolute_difference_as_percent_of_the_mean_size": 2.6, "mean_absolute_difference_in_changes_between_members_as_percent_of_their_mean_size": 108.3}, "CCSD(T) against ωB97M-V": {"on_each_member's_sign": {"agree": 3, "disagree": 0}, "on_each_pair's_order": {"agree": 1, "disagree": 0, "too_close_to_tell": 2}, "mean_difference": 0.19, "mean_absolute_difference_as_percent_of_the_mean_size": 2.3, "mean_absolute_difference_in_changes_between_members_as_percent_of_their_mean_size": 150.0}}}, {"quantity": "the adiabatic ionisation energy, in eV", "methods_and_checks": ["Single points in PySCF, in a triple-zeta basis with diffuse functions (quadruple zeta for CCSD(T)), on ωB97X-D3(BJ) structures, with a shared spin–orbit shift and, unless the value is vertical, zero-point energy. A member may never have been made. Each ion has the lowest form that any start reached. Other isomers weren't searched for, and may lie lower. The check that follows covers only the members that are marked as within it. On 23 measured adiabatic ionisation energies of transition metals' compounds (small oxides, carbonyls, Cp compounds and three monofluorides), ωB97M-V is off by a mean of 0.22 eV (2.9%), which passes the limit of 5% that was set beforehand, as do its trends."], "members": [{"member": "RuH(PF3)", "ωB97M-V": 7.76, "PBE0-D3(BJ)": 7.77, "r²SCAN-D4": 7.85, "B2GP-PLYP-D3(BJ)": 7.92, "CCSD(T)": 7.87}, {"member": "RhH(PF3)", "ωB97M-V": 7.89, "PBE0-D3(BJ)": 7.9, "r²SCAN-D4": 7.95, "B2GP-PLYP-D3(BJ)": 8.13, "CCSD(T)": 8.07}, {"member": "IrH(PF3)", "ωB97M-V": 7.82, "PBE0-D3(BJ)": 7.9, "r²SCAN-D4": 7.95, "B2GP-PLYP-D3(BJ)": 8.1, "CCSD(T)": 8.09}], "agreement": {"margin": 0.05, "all methods": {"on_each_member's_sign": {"agree": 3, "disagree": 0}, "on_each_pair's_order": {"agree": 2, "disagree": 0, "too_close_to_tell": 1}}, "PBE0-D3(BJ) against ωB97M-V": {"on_each_member's_sign": {"agree": 3, "disagree": 0}, "on_each_pair's_order": {"agree": 2, "disagree": 0, "too_close_to_tell": 1}, "mean_difference": 0.0333, "mean_absolute_difference_as_percent_of_the_mean_size": 0.4, "mean_absolute_difference_in_changes_between_members_as_percent_of_their_mean_size": 53.8}, "r²SCAN-D4 against ωB97M-V": {"on_each_member's_sign": {"agree": 3, "disagree": 0}, "on_each_pair's_order": {"agree": 2, "disagree": 0, "too_close_to_tell": 1}, "mean_difference": 0.0933, "mean_absolute_difference_as_percent_of_the_mean_size": 1.2, "mean_absolute_difference_in_changes_between_members_as_percent_of_their_mean_size": 53.8}, "B2GP-PLYP-D3(BJ) against ωB97M-V": {"on_each_member's_sign": {"agree": 3, "disagree": 0}, "on_each_pair's_order": {"agree": 2, "disagree": 0, "too_close_to_tell": 1}, "mean_difference": 0.227, "mean_absolute_difference_as_percent_of_the_mean_size": 2.9, "mean_absolute_difference_in_changes_between_members_as_percent_of_their_mean_size": 92.3}, "CCSD(T) against ωB97M-V": {"on_each_member's_sign": {"agree": 3, "disagree": 0}, "on_each_pair's_order": {"agree": 2, "disagree": 0, "too_close_to_tell": 1}, "mean_difference": 0.187, "mean_absolute_difference_as_percent_of_the_mean_size": 2.4, "mean_absolute_difference_in_changes_between_members_as_percent_of_their_mean_size": 123.1}}}, {"quantity": "the adiabatic electron affinity, in eV", "methods_and_checks": ["Single points in PySCF, in a triple-zeta basis with diffuse functions (quadruple zeta for CCSD(T)), on ωB97X-D3(BJ) structures, with a shared spin–orbit shift and, unless the value is vertical, zero-point energy. A member may never have been made. Each ion has the lowest form that any start reached. Other isomers weren't searched for, and may lie lower. The check that follows covers only the members that are marked as within it. On 36 measured adiabatic electron affinities of transition metals' compounds (mostly oxides and carbonyls, with only two halides), ωB97M-V is off by a mean of 0.20 eV (9.8%), which passes the limit of 12% that was set beforehand, as do its trends."], "members": [{"member": "RuH(PF3)", "note": "In r²SCAN-D4, RuH(PF3)⁻ slid away from the electronic state that it started in.", "ωB97M-V": 1.32, "PBE0-D3(BJ)": 1.17, "r²SCAN-D4": 1.33, "B2GP-PLYP-D3(BJ)": 1.33, "CCSD(T)": 1.3}, {"member": "RhH(PF3)", "ωB97M-V": 1.49, "PBE0-D3(BJ)": 1.42, "r²SCAN-D4": 1.42, "B2GP-PLYP-D3(BJ)": 1.5, "CCSD(T)": 1.43}, {"member": "IrH(PF3)", "note": "The spin–orbit shift, which is only rough for a transition metal's ions, is 0.32 eV for this value.", "ωB97M-V": 2.32, "PBE0-D3(BJ)": 2.2, "r²SCAN-D4": 2.19, "B2GP-PLYP-D3(BJ)": 2.22, "CCSD(T)": 2.14}], "agreement": {"margin": 0.05, "all methods": {"on_each_member's_sign": {"agree": 3, "disagree": 0}, "on_each_pair's_order": {"agree": 3, "disagree": 0}}, "PBE0-D3(BJ) against ωB97M-V": {"on_each_member's_sign": {"agree": 3, "disagree": 0}, "on_each_pair's_order": {"agree": 3, "disagree": 0}, "mean_difference": -0.113, "mean_absolute_difference_as_percent_of_the_mean_size": 6.6, "mean_absolute_difference_in_changes_between_members_as_percent_of_their_mean_size": 8.0}, "r²SCAN-D4 against ωB97M-V": {"on_each_member's_sign": {"agree": 3, "disagree": 0}, "on_each_pair's_order": {"agree": 3, "disagree": 0}, "mean_difference": -0.0633, "mean_absolute_difference_as_percent_of_the_mean_size": 4.1, "mean_absolute_difference_in_changes_between_members_as_percent_of_their_mean_size": 14.0}, "B2GP-PLYP-D3(BJ) against ωB97M-V": {"on_each_member's_sign": {"agree": 3, "disagree": 0}, "on_each_pair's_order": {"agree": 3, "disagree": 0}, "mean_difference": -0.0267, "mean_absolute_difference_as_percent_of_the_mean_size": 2.3, "mean_absolute_difference_in_changes_between_members_as_percent_of_their_mean_size": 11.0}, "CCSD(T) against ωB97M-V": {"on_each_member's_sign": {"agree": 3, "disagree": 0}, "on_each_pair's_order": {"agree": 3, "disagree": 0}, "mean_difference": -0.0867, "mean_absolute_difference_as_percent_of_the_mean_size": 5.1, "mean_absolute_difference_in_changes_between_members_as_percent_of_their_mean_size": 16.0}}}, {"quantity": "the peak of the total cross section for ionisation by electrons, in Å²", "methods_and_checks": ["The binary-encounter-Bethe (BEB) model, on PySCF's Hartree–Fock orbitals with its threshold moved to DFT's ionisation energy, or on G₀W₀'s levels from ωB97X-D3(BJ). Both have core potentials beyond Ne. On 1 measured peak cross section of a transition metal's compound, BEB on Hartree–Fock's levels is off by 0.30 Å² (2.0%), but that is too few to judge."], "members": [{"member": "RuH(PF3)", "BEB on Hartree–Fock's levels": 11.5, "BEB on G₀W₀'s levels": 13.8}, {"member": "RhH(PF3)", "BEB on Hartree–Fock's levels": 11.4, "BEB on G₀W₀'s levels": 13.7}, {"member": "IrH(PF3)", "BEB on Hartree–Fock's levels": 12.1, "BEB on G₀W₀'s levels": 14.3}], "agreement": {"BEB on G₀W₀'s levels against BEB on Hartree–Fock's levels": {"on_each_member's_sign": {"agree": 3, "disagree": 0}, "on_each_pair's_order": {"agree": 3, "disagree": 0}, "mean_difference": 2.27, "mean_absolute_difference_as_percent_of_the_mean_size": 19.4, "mean_absolute_difference_in_changes_between_members_as_percent_of_their_mean_size": 14.3}}}, {"quantity": "the mean static electronic polarisability, in Å³", "methods_and_checks": ["ωB97M-V without its VV10 term, in PySCF, with all electrons in x2c-TZVPPall and diffuse functions. The polarisability is the electronic part alone, from the dipole in small static fields. The check that follows covers only the members that are marked as within it. On 16 measured polarisabilities (of hydrides, halides, three metallocenes and OsO4), ωB97M-V is off by a mean of 0.31 Å³ (3.6%), which passes the limit of 6% that was set beforehand, as do its trends."], "members": [{"member": "RuH(PF3)", "ωB97M-V": 9.0}, {"member": "RhH(PF3)", "ωB97M-V": 8.67}, {"member": "IrH(PF3)", "ωB97M-V": 9.69}]}]}